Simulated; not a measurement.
{"formula": "CuTi2O2(PO4)2", "space_group": "P2_1/c", "property": "altermagnetism and spin splitting", "method": {"name": "r²SCAN+U (U = 3 eV on Cu and 1.4 eV on Ti)", "program": "dft", "known_error": "Its classing of a given order agreed with a second analysis for all 137 antiferromagnets in our tests, and r²SCAN overstated the largest splitting by 40% in the one metal that we set against photoemission (Yang et al., arXiv:2405.12575)."}, "notes": ["These values belong to the calculated collinear order, which may well not be the real one, and another order would have others.", "In the calculated order, spins are opposed in all of the Cu–Cu pairs at 5.14 Å and in none at 7.10 Å. The real crystal's pattern can be another.", "The remaining notes are on the crystal's structure and ground state.", "A crystal with this formula and space group has been made, but this one began from another, predicted structure, and needn't have the same arrangement of atoms.", "In our tests on ten oxides and oxychlorides of divalent Cu, the gap in r²SCAN with a U missed measured ones by 0.4 eV on average, and was from 1.0 too narrow to 0.4 too wide.", "r²SCAN+U can choose the wrong magnetic order, or give one to a crystal that really has none."], "caution": "Some of these results are doubtful; see the notes after them.", "structure": {"cell": {"a": 7.269, "b": 7.097, "c": 7.446, "beta": 117.93}, "sites": [["Cu", "2a", 0, 0, 0], ["Ti", "4e", 0.2636, 0.2209, 0.796], ["P", "4e", 0.2506, 0.6326, 0.0015], ["O", "4e", 0.0577, 0.7382, 0.3974], ["O", "4e", 0.2254, 0.1551, 0.0035], ["O", "4e", 0.2424, 0.5202, 0.1732], ["O", "4e", 0.2494, 0.4995, 0.8392], ["O", "4e", 0.4424, 0.7403, 0.5886]], "relaxed_in": "r²SCAN+U (U = 3 eV on Cu and 1.4 eV on Ti)", "starting_structure": "a calculated one from the Open Quantum Materials Database"}, "values": {"is_altermagnet": true, "largest_spin_moment_within_a_sphere_μB": 0.73, "wave_type": "d", "mean_splitting_in_the_top_1_eV_of_filled_states_eV": 0.024, "mean_splitting_in_the_bottom_1_eV_of_empty_states_eV": 0.008, "largest_splitting_in_those_filled_states_eV": 0.189, "is_clearly_below_other_sorts_of_order": false, "best_other_order_less_best_altermagnet_meV_per_magnetic_atom": 0.0}, "ground_state": {"method": "r²SCAN+U", "program": "dft", "energy_above_hull_meV_per_atom": 0, "magnetic_order": "antiferromagnetic", "kind_of_order_is_decided_in_this_method": false}, "notes_on_the_results": {"notes": ["It is an altermagnet, of d-wave type. No translation or inversion takes one spin's atoms to the other's, but a twofold screw rotation does. So the two spins' bands are split, with a sign that changes across two surfaces through Γ. Of the orders that were searched, the best that isn't an altermagnet lies within 0.5 meV per Cu of it, which is too close to rank. That compares the best order of each sort on the structure and k-points of the search's rougher runs, and so leaves out what each gains by relaxing. The two oppose about the same shares of the near pairs of spins, so a list of orders by those shares may show them as one. An order that alternates from cell to cell is no altermagnet. For each of the 7 distinct ways to double the cell, the one that is most like this order was also run, with no atom moved from this order's own relaxed structure. The lowest of those, which alternates across the (100) planes, lies within 0.5 meV per Cu of it, which is too close to rank. The energy that is given for the best other order counts the lowest of the doubled cells too.", "The splittings leave out spin–orbit coupling, and are between each band and the same band of the other spin at its k-point. A mean splitting is over a mesh of 251 k-points that is skewed to keep off the planes where symmetry allows no splitting. The largest splitting found in the top 1 eV of the filled states is 0.19 eV, between −0.38 and −0.19 eV from the valence top, at a point near k = (0.31, 0.25, −0.17). Bands are paired in order of energy, which understates a splitting where they cross. Here k is in the reciprocal axes of the conventional cell.", "The remaining notes are on the crystal's structure and ground state.", "The magnetic order is undecided, since the lowest states are too close to rank with confidence.", "The gap depends on the order: in r²SCAN+U and on the same k-points, another state, with a net moment of 1.0 μB per formula unit, has a gap that is 0.09 eV narrower."]}, "run_times": {"this_property": ["r²SCAN+U single point with band energies (30 atoms, 120 k-points, bands at 125 k-points, spin-polarised): 86 s on 16 vCPUs (AMD EPYC).", "r²SCAN+U single point, 8 runs (spin-polarised): from 30 s (30 atoms, 64 k-points) to 68 s (60 atoms, 32 k-points) on 16 vCPUs (AMD EPYC), summing to 7.0 min.", "Together these used 2.3 vCPU-hours."]}}